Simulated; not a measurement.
{"formula": "ThRu2B2", "space_group": "Fddd", "property": "Mössbauer parameters", "of": {"nucleus": "99Ru"}, "method": {"name": "r²SCAN", "program": "dft", "known_error": "In our tests its isomer shifts missed 11 measured ones by 0.06 mm/s on average, of a range of 1.9."}, "notes": ["The parameters are for atoms at rest. Velocities are for the γ ray of 89.4 keV. The coupling is eQVzz, for the excited level's tabulated quadrupole moment Q of +231 mb (Stone, IAEA, INDC(NDS)-0833, 2021).", "The isomer shift is against Ru metal, from the density at the nucleus by a straight line that is fitted to the measured shifts of 11 sites. Four of those are complex ions, which we calculated in salts of our own choice. We haven't compared this nucleus's calculated couplings with measured ones.", "Spin–orbit coupling is left out, which can move the gradients at and beside Th. In our tests it moved some heavy elements' by next to nothing, and Bi's in Bi₂Se₃ by over half."], "values": {"sites": {"Ru": {"isomer_shift_mm_per_s": 0.03, "quadrupole_coupling_mm_per_s": 0.91, "Vzz_1e21_V_per_m2": 11.8, "asymmetry": 0.28, "Vzz_axis": "at 68° to its shortest bond (to B)"}}}, "structure": {"origin_choice": 2, "cell": {"a": 6.532, "b": 9.023, "c": 10.087}, "sites": [["Th", "8a", 0.125, 0.125, 0.125], ["Ru", "16g", 0.125, 0.125, 0.4878], ["B", "16f", 0.125, 0.443, 0.125]], "relaxed_in": "r²SCAN", "starting_structure": "a calculated one from the Materials Project"}, "ground_state": {"method": "r²SCAN", "program": "dft", "energy_above_hull_meV_per_atom": 0, "magnetic_order": "none"}, "notes_on_the_results": {"notes": ["By Löwdin's projections, Ru's d orbitals hold 7.23 electrons, and dxy + dx²−y² − (dxz + dyz)/2 − dz² is −0.21, with z along the axis of Vzz. These counts move charge from anions to cations, so they compare only between sites with like neighbours, and to about 0.03 electron. A positive imbalance makes Vzz more positive, but uneven p orbitals, which aren't counted, often outweigh it."]}, "run_times": {"this_property": ["r²SCAN single point with electric field gradients, 2 runs (10 atoms): 12 s (1,372 k-points) and 16 s (2,880 k-points) on 16 vCPUs (AMD EPYC).", "r²SCAN single point (10 atoms, 576 k-points): 22 s on 4 vCPUs (AMD EPYC).", "Together these used 8.9 vCPU-minutes."]}}